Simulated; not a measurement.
{"formula": "Sr2ZnTaO6", "space_group": "C2/m", "property": "orbital make-up of the electronic states", "method": {"name": "r²SCAN, with Löwdin's projections of the states", "program": "our DFT code", "known_error": "In our tests on 61 crystals, our DFT code and VASP agreed within 0.05 eV on a centre and 1 point on a share nine times in ten, but another choice of orbitals often changes a share by 10 to 60% of itself, and typically moves a centre by 0.1 eV, or by 0.3 for an early metal's d and 0.7 for a metal's p."}, "notes": ["Our DFT code projects the states on free atoms' orbitals, made orthogonal by Löwdin's method, and our own script averages over energy, so counts and shares are approximate.", "A shell's centre is the mean energy of the middle 80% of its filled states, over all its element's atoms, and its marks are the means around their 10% and 90% points. Its count includes its share of the bonds, so a formally empty shell has one too.", "What a shell has below the lowest energy that is counted, as in the 2s bands of N, O and F, is left out, so its count can be short.", "In our tests against measurement (in arXiv:1505.05245 and arXiv:2007.11150), r²SCAN put the d states of Zn and Cd 1.6 to 3.2 eV too high.", "Energies are from the Fermi level, and states are counted down to −12 eV, or −17 for Zn 3d. A shell may have gaps between its marks, so its centre is a mean and needn't be a level. Weight in a distant band can pull a mark far out, and the centre too.", "Densities of states are of both spins, and are converged to about 5%, except beside narrow peaks and in dips. Those at the Fermi level are averaged over about 0.1 eV, so beside a steep edge they take in its tail.", "The rest of the states lies in shells that aren't named, such as most elements' outer s, or in no orbital, as between the atoms. Most metals' empty p shells aren't projected on, so their neighbours' counts and shares take in part of that weight.", "The empty d shell of Sr is projected on for the shares, and not for the counts.", "The d shell of Sr is wide enough to take in part of the neighbours' states, so its weight at the Fermi level can be too high.", "These states are calculated without spin–orbit coupling, which would split Ta 5d.", "The remaining notes are on the crystal's structure and ground state.", "r²SCAN can give a metal moments that are too large, or that the real one lacks, and can choose the wrong order."], "caution": "The crystal's structure or ground state is in some doubt; see the notes after the results.", "values": {"filled_shells": {"Zn 3d": {"electrons_per_atom": 9.8, "centre_eV": -4.81, "lower_mark_eV": -5.6, "upper_mark_eV": -2.2}, "Ta 5d": {"electrons_per_atom": 2.4, "centre_eV": -3.48, "lower_mark_eV": -5.2, "upper_mark_eV": -2.1}, "O 2p": {"electrons_per_atom": 5.1, "centre_eV": -2.0, "lower_mark_eV": -4.6, "upper_mark_eV": -0.4}}, "states_at_the_fermi_level_per_eV_per_atom": 0.34, "mean_states_per_eV_per_atom_in_ranges_from_the_fermi_level": {"−1.5 to 0 eV": 1.01, "−0.3 to 0 eV": 0.72, "0 to 0.3 eV": 0.24, "0 to 1.5 eV": 0.067}, "shares_at_the_fermi_level_percent": {"O 2p": 88, "Zn 3d": 8, "Sr 4d": 1, "Ta 5d": 1, "the rest": 3}, "states_at_the_fermi_level_per_eV_per_atom_of_its_element": {"Sr 4d": 0.02, "Zn 3d": 0.26, "Ta 5d": 0.028, "O 2p": 0.5}}, "structure": {"cell": {"a": 9.741, "b": 5.614, "c": 5.667, "beta": 125.6}, "sites": [["Sr", "4i", 0.2507, 0, 0.7537], ["Zn", "2a", 0, 0, 0], ["Ta", "2d", 0, 0.5, 0.5], ["O", "4i", 0.2539, 0, 0.3079], ["O", "8j", 0.0283, 0.2536, 0.7733]], "relaxed_in": "r²SCAN", "starting_structure": "a calculated one from the Open Quantum Materials Database"}, "ground_state": {"method": "r²SCAN", "program": "our DFT code", "energy_above_hull_meV_per_atom": 69, "magnetic_order": "ferromagnetic"}, "notes_on_the_results": {"notes": ["Within 1.5 eV of the Fermi level the density of states, per eV and atom and averaged over about 0.1 eV, is highest (1.17) at −1.30 eV. It stays above half of that from −2.08 to −0.08 eV, which reaches beyond those 1.5 eV. Within 1.5 eV of the Fermi level it is lowest (0.000) at the upper end of that range.", "The remaining notes are on the crystal's structure and ground state.", "The crystal's carriers and moments are those of holes in its anions' p bands. A functional without exact exchange spreads such holes too far, and so can a hybrid on the same symmetric structure. A real crystal would probably trap them, on single anions or in bonds between two, and not be a magnetic metal."]}, "run_times": {"this_property": ["Our DFT code, r²SCAN single point with density of states, 2 runs (10 atoms, 8×8×8 k-mesh, 14×14×14 k-mesh for the density of states, spin-polarised): 89 s to 2.3 min each on 16 vCPUs (Intel Xeon).", "Of these, the runs added for the analysis of the shells (methods run: r²SCAN) used 24 vCPU-minutes.", "Of these, the runs added for the analysis of the Fermi level (methods run: r²SCAN) used 37 vCPU-minutes.", "A calculation may also rest on runs that weren't added for it."]}}